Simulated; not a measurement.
{"property": "energy of a planar fault in a random alloy", "host": "AlN", "host_structure": "wurtzite", "alloy": "Al(1−x)In(x)N at x = 0.333", "fault": "I2 stacking fault on (0 0 0 1)", "series": ["The I2 stacking fault on (0 0 0 1) in wurtzite Al(1−x)In(x)N"], "definition": "The energy is the excess over the same cell before it slips, for each unit of area. It's the mean over six planes, each slipped in turn in its three directions, with no atoms changing places, and so with no segregation. The alloy is taken as random, in the host's structure, and needn't be stable so.", "method": "r²SCAN, with plane waves and PAW, in a leaning periodic cell of 144 atoms with no vacuum, and one fault in its 16 Å. The cell is a special quasirandom one of our own making, with as many guests in each plane, annealed so that their pairs, and the changes in those on slipping, are near a random alloy's. Its volume and c/a and atoms were relaxed. After each slip the atoms and the cell's height relaxed again. The plane waves faded out smoothly about a cutoff of 510 eV, with Gaussian smearing of 0.02 eV, and energies are taken to zero width. It was relaxed on 2×2×1 k-points, and its energy is on 3×3×2. The DFT code's search for lower electronic states ran on each final structure, and included magnetic ones. HSE06 and PBEsol repeated every slip as single points on r²SCAN's structures, at 480 and 480 eV. The structures were scaled by 1.002 for PBEsol, which brings the pure host to that functional's own volume. HSE06 took the coarser mesh, and its energies add r²SCAN's change from that to the finer one. There is no spin–orbit coupling, and no vibration or temperature. r²SCAN took 3 such cells, from different seeds, and the energy is their mean. The other methods took the first alone, and add r²SCAN's change from that to the mean. The details below are the first's.", "known_errors": "The changes from the pure host missed their check against six measured alloys, of Cu, Ag, Ni and Ge. All fell, as measured, but five fell too far, and the median error was 91% (19 mJ/m²). In Cu that can take the energy below zero, where the measured ones stay positive. The one semiconductor was GeSi, whose measured change is within its own error. Real alloys needn't be random. Denser k-meshes moved three metallic alloys' energies by about 2 mJ/m² or less, which is up to a third of a small one. Six pure metals in this short cell were within 3 mJ/m² of their own records, which is 16% for Ag. Dilute cells from different seeds can be alike, and then understate the error.", "doubts": ["Some of these results are doubtful; see the notes after them."], "fault_energy_mJ_per_m2": {"r2SCAN": 110, "HSE06": 127, "PBEsol": 93.0}, "agreement": "The methods agree on the sign. They span 34, or 31% of their mean size.", "by_cell_r2SCAN_mJ_per_m2": [116, 109, 104], "by_slip_mJ_per_m2": {"r2SCAN": [94.8, 103, 78.9, 86.6, 88.5, 129, 134, 115, 168, 105, 98.0, 86.8, 164, 155, 107, 108, 116, 148], "HSE06": [112, 122, 97.4, 106, 106, 144, 151, 133, 183, 122, 116, 105, 181, 169, 122, 126, 133, 165], "PBEsol": [81.2, 88.8, 66.9, 73.1, 74.3, 111, 117, 101, 145, 90.1, 85.5, 75.7, 143, 133, 89.6, 89.6, 96.4, 126]}, "standard_deviation_of_single_slips_r2SCAN_mJ_per_m2": 27.8, "at_the_fault_r2SCAN": {"on_the_coarser_mesh_mJ_per_m2": 120, "expansion_along_the_normal_ang": 0.038, "bonds_across_a_plane": {"Al–N": {"count": 24.0, "mean_ang": 1.915}, "In–N": {"count": 12.0, "mean_ang": 2.135}}}, "before_the_slip_r2SCAN": {"a_ang": 3.248, "c_ang": 5.233, "a_over_the_host's": 1.0453, "bonds_in_the_cell": {"Al–N": {"count": 192.0, "mean_ang": 1.914}, "In–N": {"count": 96.0, "mean_ang": 2.133}}, "mean_bader_charges_e": {"Al": 2.49, "In": 1.56, "N": -2.18}, "cell_ang": [[9.743, -5.625, 0.0], [0.0, 11.251, 0.0], [0.0, 0.0, 15.701]], "atoms_ang": ["Al 1.675 0.916 0.314", "In 3.167 3.696 0.362", "Al 4.925 0.804 0.362", "In 6.572 3.608 0.170", "Al 8.138 0.888 0.341", "Al 0.047 9.293 0.287", "Al 1.543 6.641 0.344", "Al 3.263 -1.870 0.313", "In 4.835 6.674 0.322", "Al 6.508 -1.835 0.374", "In 8.199 -4.654 0.230", "Al -0.001 3.815 0.367", "N 1.723 1.004 2.173", "N 3.031 3.674 2.520", "N 4.901 0.864 2.356", "N 6.458 3.503 2.276", "N 8.114 0.916 2.278", "N 0.003 9.159 2.173", "N 1.637 6.590 2.286", "N 3.440 -1.981 2.203", "N 4.869 6.753 2.499", "N 6.529 -1.849 2.303", "N 7.962 -4.590 2.329", "N -0.037 3.960 2.273", "Al 3.236 1.807 2.908", "In 4.865 4.675 2.963", "Al 6.537 1.777 2.934", "In 8.104 4.644 2.945", "Al -0.017 7.414 2.881", "In 1.691 -0.987 2.887", "Al 3.203 7.542 2.939", "Al 4.919 -1.029 2.908", "Al 6.503 -3.636 2.992", "Al 8.093 -0.900 2.906", "In 0.022 1.963 2.996", "Al 1.522 4.775 2.953", "N 3.060 1.709 4.785", "N 5.022 4.602 5.083", "N 6.696 1.940 4.857", "N 8.032 4.824 5.049", "N -0.028 7.375 4.780", "N 1.744 -0.872 5.029", "N 3.040 7.602 4.848", "N 4.887 -1.201 4.834", "N 6.696 -3.629 4.893", "N 8.080 -0.930 4.878", "N -0.002 1.896 5.136", "N 1.382 4.809 4.889", "Al 1.567 0.907 5.604", "In 3.132 3.714 5.456", "In 4.904 0.873 5.424", "Al 6.594 3.741 5.585", "Al 8.187 0.896 5.474", "In -0.004 9.334 5.633", "Al 1.540 6.619 5.489", "Al 3.239 -1.876 5.570", "In 4.879 6.681 5.528", "Al 6.538 -1.869 5.534", "Al 8.122 -4.638 5.625", "Al -0.099 3.771 5.573", "N 1.429 0.821 7.498", "N 3.220 3.723 7.561", "N 4.906 0.778 7.527", "N 6.719 3.795 7.457", "N 8.360 0.849 7.391", "N -0.021 9.371 7.776", "N 1.627 6.804 7.405", "N 3.218 -1.815 7.530", "N 4.865 6.833 7.678", "N 6.509 -1.851 7.501", "N 8.062 -4.704 7.543", "N -0.165 3.644 7.502", "In 3.191 1.758 8.274", "In 4.954 4.735 8.159", "In 6.614 1.821 8.203", "Al 8.144 4.728 8.227", "Al 0.033 7.521 8.178", "Al 1.569 -0.943 8.190", "Al 3.202 7.615 8.125", "Al 4.873 -0.981 8.097", "Al 6.548 -3.690 8.150", "Al 8.114 -0.918 8.071", "Al -0.090 1.804 8.106", "In 1.545 4.800 8.179", "N 3.219 1.847 10.436", "N 4.932 4.471 10.292", "N 6.528 1.889 10.357", "N 8.061 4.664 10.179", "N -0.002 7.514 10.110", "N 1.439 -0.848 10.110", "N 3.087 7.472 10.006", "N 4.851 -0.732 9.969", "N 6.671 -3.823 10.040", "N 8.157 -0.684 9.966", "N -0.026 1.698 10.027", "N 1.812 4.811 10.338", "Al 1.536 0.924 10.777", "Al 3.309 3.735 10.858", "Al 4.919 0.949 10.826", "Al 6.530 3.709 10.885", "Al 8.170 1.020 10.783", "Al -0.071 9.369 10.698", "Al 1.594 6.656 10.791", "In 3.214 -1.805 10.780", "In 4.853 6.546 10.788", "In 6.513 -1.809 10.727", "Al 8.145 -4.752 10.771", "In 0.004 3.718 10.705", "N 1.440 0.984 12.656", "N 3.420 3.839 12.733", "N 5.075 0.759 12.716", "N 6.505 3.725 12.833", "N 8.178 1.064 12.691", "N -0.169 9.301 12.620", "N 1.618 6.843 12.696", "N 3.395 -1.912 12.911", "N 4.851 6.577 12.966", "N 6.357 -1.985 12.835", "N 8.083 -4.706 12.764", "N -0.029 3.600 12.809", "In 3.300 1.807 13.340", "Al 4.929 4.710 13.387", "Al 6.547 1.809 13.342", "Al 8.117 4.663 13.308", "Al -0.031 7.561 13.365", "In 1.546 -0.986 13.436", "Al 3.236 7.544 13.452", "Al 4.919 -0.988 13.490", "Al 6.478 -3.759 13.401", "In 8.067 -0.916 13.484", "Al -0.029 1.857 13.407", "In 1.636 4.793 13.370", "N 3.331 1.638 15.490", "N 4.867 4.690 15.268", "N 6.516 1.563 15.272", "N 8.348 4.596 15.200", "N -0.050 7.484 15.339", "N 1.626 -0.950 15.591", "N 3.027 7.608 15.347", "N 4.888 -0.994 15.429", "N 6.529 -3.538 15.272", "N 8.122 -0.951 15.610", "N 0.241 2.011 15.332", "N 1.462 4.846 15.506"]}, "notes_on_the_results": {"doubts": ["After a slip an atom relaxed by 0.6 Å, so that plane may not have kept its fault."]}, "run_times": ["r²SCAN relaxation of the perfect crystal, in the DFT code (4 atoms): 10 s on 8 vCPUs (AMD EPYC).", "r²SCAN relaxation and single point of the perfect alloy, in the DFT code, 3 runs (144 atoms): 465 to 1,100 s each on 16 vCPUs (AMD EPYC, Intel Xeon).", "r²SCAN relaxation and single point of the alloy, slipped on one plane, in the DFT code, 54 runs (144 atoms): 251 to 1,204 s each on 16 vCPUs (AMD EPYC, AMD EPYC 9755, Intel Xeon).", "HSE06 single points on r²SCAN's structures, in the DFT code (144 atoms): 7,084 s on 32 vCPUs (AMD EPYC 9755).", "PBEsol search for the perfect crystal's volume, in the DFT code (4 atoms): 4 s on 8 vCPUs (AMD EPYC).", "PBEsol single points on r²SCAN's structures, in the DFT code, 19 runs (144 atoms): 94 to 558 s each on 16 vCPUs (AMD EPYC, AMD EPYC 9755, AMD EPYC 9R45, Intel Xeon)."]}